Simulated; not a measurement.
{"formula": "YAg2O4", "space_group": "C2/c", "property": "infrared spectrum", "method": {"name": "r²SCAN, from the harmonic vibrations at Γ and the Born charges, with those charges from Berry phases, and with the electronic permittivity in HSE06", "program": "dft", "known_error": "In our tests of r²SCAN on 200 measured infrared and Raman lines of 41 crystals, half of the frequencies were within 1.6% and nine in ten within 7%, soft ones worst, but no intensity was compared with a measurement; none of those tests was on a magnet."}, "notes": ["In our tests HSE06's electronic permittivity was 5% below the measured one in MnO, and 7 to 25% below PBEsol+U's in four oxides.", "By symmetry, the optical modes are 7Ag + 8Bg, seen in Raman spectra alone; and 12Au + 12Bu, seen in infrared spectra alone.", "Only a few kinds of bond are examined in naming a mode's motion, so it may also stretch others.", "The lines are at their harmonic, transverse frequencies. Stability away from Γ wasn't calculated. Intensities are areas, averaged over directions and for a mole of the formula as it's written. A relative one has the largest as 100, and is null where symmetry forbids the line. Brackets give the direction of the field that is absorbed. Only the main shares of the kinetic energy are given.", "The remaining notes are on the crystal's structure and ground state.", "r²SCAN can choose the wrong magnetic order, or give one to a crystal that really has none."], "caution": "The crystal's structure or ground state is in some doubt; see the notes after the results.", "structure": {"cell": {"a": 8.176, "b": 10.045, "c": 5.866, "beta": 133.07}, "sites": [["Ag", "4a", 0, 0, 0], ["Ag", "4c", 0.25, 0.25, 0], ["Y", "4e", 0, 0.3751, 0.25], ["O", "8f", 0.1686, 0.1838, 0.2335], ["O", "8f", 0.1842, 0.4288, 0.0798]], "relaxed_in": "r²SCAN", "starting_structure": "a calculated one from the Open Quantum Materials Database"}, "values": {"infrared_active_lines": 24, "strongest_line_cm-1": 528, "its_intensity_km_per_mol": 879, "total_intensity_km_per_mol": 4081, "highest_polar_longitudinal_frequency_cm-1": 621, "lines": [{"frequency_cm-1": 104, "symmetry": "Bu (⊥ b)", "relative_intensity": 0, "raman_active": false, "kinetic_energy": "Ag 84%"}, {"frequency_cm-1": 124, "symmetry": "Au (∥ b)", "relative_intensity": 0, "raman_active": false, "kinetic_energy": "Ag 91%"}, {"frequency_cm-1": 131, "symmetry": "Bu (⊥ b)", "relative_intensity": 0, "raman_active": false, "kinetic_energy": "Ag 83%"}, {"frequency_cm-1": 133, "symmetry": "Au (∥ b)", "relative_intensity": 0, "raman_active": false, "kinetic_energy": "Ag 80%, Y 17%"}, {"frequency_cm-1": 140, "symmetry": "Bu (⊥ b)", "relative_intensity": 3, "raman_active": false, "kinetic_energy": "Ag 85%"}, {"frequency_cm-1": 147, "symmetry": "Bu (⊥ b)", "relative_intensity": 4, "raman_active": false, "kinetic_energy": "Ag 62%, Y 28%"}, {"frequency_cm-1": 154, "symmetry": "Au (∥ b)", "relative_intensity": 0, "raman_active": false, "kinetic_energy": "Ag 78%, O 22%"}, {"frequency_cm-1": 157, "symmetry": "Au (∥ b)", "relative_intensity": 0, "raman_active": false, "kinetic_energy": "Ag 82%"}, {"frequency_cm-1": 171, "symmetry": "Au (∥ b)", "relative_intensity": 9, "raman_active": false, "kinetic_energy": "Ag 49%, Y 46%"}, {"frequency_cm-1": 174, "symmetry": "Bg", "relative_intensity": null, "raman_active": true, "kinetic_energy": "Y 98%"}, {"frequency_cm-1": 183, "symmetry": "Ag", "relative_intensity": null, "raman_active": true, "kinetic_energy": "Y 99%"}, {"frequency_cm-1": 185, "symmetry": "Bg", "relative_intensity": null, "raman_active": true, "kinetic_energy": "Y 98%"}, {"frequency_cm-1": 194, "symmetry": "Bu (⊥ b)", "relative_intensity": 6, "raman_active": false, "kinetic_energy": "Ag 54%, Y 32%"}, {"frequency_cm-1": 206, "symmetry": "Au (∥ b)", "relative_intensity": 11, "raman_active": false, "kinetic_energy": "Ag 89%"}, {"frequency_cm-1": 207, "symmetry": "Bu (⊥ b)", "relative_intensity": 33, "raman_active": false, "kinetic_energy": "Y 52%, Ag 35%"}, {"frequency_cm-1": 281, "symmetry": "Ag", "relative_intensity": null, "raman_active": true, "kinetic_energy": "O 99%"}, {"frequency_cm-1": 298, "symmetry": "Bg", "relative_intensity": null, "raman_active": true, "kinetic_energy": "O 99%"}, {"frequency_cm-1": 300, "symmetry": "Bg", "relative_intensity": null, "raman_active": true, "kinetic_energy": "O 98%"}, {"frequency_cm-1": 306, "symmetry": "Ag", "relative_intensity": null, "raman_active": true, "kinetic_energy": "O 100%"}, {"frequency_cm-1": 335, "symmetry": "Bu (⊥ b)", "relative_intensity": 36, "raman_active": false, "kinetic_energy": "O 91%"}, {"frequency_cm-1": 340, "symmetry": "Bg", "relative_intensity": null, "raman_active": true, "kinetic_energy": "O 99%"}, {"frequency_cm-1": 344, "symmetry": "Bu (⊥ b)", "relative_intensity": 21, "raman_active": false, "kinetic_energy": "O 92%"}, {"frequency_cm-1": 374, "symmetry": "Au (∥ b)", "relative_intensity": 22, "raman_active": false, "kinetic_energy": "O 92%"}, {"frequency_cm-1": 377, "symmetry": "Ag", "relative_intensity": null, "raman_active": true, "kinetic_energy": "O 100%", "motion": "stretches Ag–O"}, {"frequency_cm-1": 402, "symmetry": "Bu (⊥ b)", "relative_intensity": 55, "raman_active": false, "kinetic_energy": "O 79%, Ag 21%", "motion": "stretches Ag–O"}, {"frequency_cm-1": 404, "symmetry": "Au (∥ b)", "relative_intensity": 2, "raman_active": false, "kinetic_energy": "O 90%", "motion": "stretches Ag–O"}, {"frequency_cm-1": 421, "symmetry": "Bg", "relative_intensity": null, "raman_active": true, "kinetic_energy": "O 100%", "motion": "stretches Ag–O"}, {"frequency_cm-1": 443, "symmetry": "Bu (⊥ b)", "relative_intensity": 36, "raman_active": false, "kinetic_energy": "O 82%, Ag 18%", "motion": "stretches Ag–O"}, {"frequency_cm-1": 448, "symmetry": "Au (∥ b)", "relative_intensity": 20, "raman_active": false, "kinetic_energy": "O 83%, Ag 17%", "motion": "stretches Ag–O"}, {"frequency_cm-1": 457, "symmetry": "Ag", "relative_intensity": null, "raman_active": true, "kinetic_energy": "O 100%", "motion": "stretches Ag–O"}, {"frequency_cm-1": 467, "symmetry": "Au (∥ b)", "relative_intensity": 14, "raman_active": false, "kinetic_energy": "O 88%"}, {"frequency_cm-1": 486, "symmetry": "Bg", "relative_intensity": null, "raman_active": true, "kinetic_energy": "O 100%", "motion": "stretches Ag–O"}, {"frequency_cm-1": 497, "symmetry": "Ag", "relative_intensity": null, "raman_active": true, "kinetic_energy": "O 100%", "motion": "stretches Ag–O"}, {"frequency_cm-1": 509, "symmetry": "Bg", "relative_intensity": null, "raman_active": true, "kinetic_energy": "O 100%", "motion": "stretches Ag–O"}, {"frequency_cm-1": 528, "symmetry": "Bu (⊥ b)", "relative_intensity": 100, "raman_active": false, "kinetic_energy": "O 83%, Ag 17%", "motion": "stretches Ag–O"}, {"frequency_cm-1": 535, "symmetry": "Ag", "relative_intensity": null, "raman_active": true, "kinetic_energy": "O 100%", "motion": "stretches Ag–O"}, {"frequency_cm-1": 543, "symmetry": "Au (∥ b)", "relative_intensity": 78, "raman_active": false, "kinetic_energy": "O 85%", "motion": "stretches Ag–O"}, {"frequency_cm-1": 554, "symmetry": "Bu (⊥ b)", "relative_intensity": 7, "raman_active": false, "kinetic_energy": "O 83%, Ag 17%", "motion": "stretches Ag–O"}, {"frequency_cm-1": 579, "symmetry": "Au (∥ b)", "relative_intensity": 3, "raman_active": false, "kinetic_energy": "O 88%", "motion": "stretches Ag–O"}]}, "ground_state": {"method": "r²SCAN", "program": "dft", "energy_above_hull_meV_per_atom": 0, "magnetic_order": "antiferromagnetic"}, "notes_on_the_results": {"notes": ["The Born charges, as means over directions and each element's atoms, are 1.92 for Ag, 4.18 for Y and −2.00 for O. A line's dipole needn't follow from the mean Born charges, since their principal values run from −0.04 to 3.34 for Ag and from −2.84 to −1.42 for O.", "The remaining notes are on the crystal's structure and ground state.", "Without a U, the gap in r²SCAN of a compound with moments on an open d shell can be several times too narrow."]}, "run_times": {"this_property": ["r²SCAN finite-difference Γ-point phonons with their ground state (28 atoms, 120 k-points, spin-polarised): 44 min on 16 vCPUs (Intel Xeon).", "r²SCAN single point with Berry-phase polarisation, 22 runs (28 atoms, 196 k-points, spin-polarised): 59 s to 3.0 min each on 16 vCPUs, summing to 42 min.", "HSE06 single point (28 atoms, 36 k-points, spin-polarised): 75 s on 16 vCPUs (Intel Xeon).", "HSE06 DFPT permittivity and Born charges with their ground state (28 atoms, 36 k-points, further k-points of its own for the field's response, spin-polarised): 35 min on 32 vCPUs (Intel Xeon).", "Together these used 42 vCPU-hours."]}}